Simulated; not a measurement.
{"material": "amorphous Si₅₂B₄₈ oxynitride with 37% N", "family": "silicate glasses and oxynitrides", "design": {"base": "Si", "second": "B", "second_percent": 48, "third": null, "third_percent": 0, "fourth": null, "fourth_percent": 0, "nitrogen": 37}, "nominal_atomic_percent": {"B": 19.31, "N": 22.11, "O": 37.65, "Si": 20.92}, "method": "One cell of this glass, which learned potentials quenched from the melt and DFT then relaxed. One cell's values scatter about the glass's. Springs kept the hot anions from pairing. So fast a quench leaves more disorder than a real glass has, and the composition may really crystallise or unmix. VASP then calculated the cells in r²SCAN+rVV10 at one k-point, without spin. A cell counts as relaxed if no force is over 0.15 eV/Å. A learned potential proposes how the ions follow a strain or a field, and directions in which it slides are pinned. That can leave one cell's modulus a fifth too high. The moduli are Voigt's averages, an upper bound. Neighbours are counted within 1.32 times the cation's usual distance to its three nearest anions, and their means are over the cations. The mean bond length averages each kind of bond's median. The formation energy is from the elements' crystals and molecules, whose runs had their own cutoff and k-meshes, with no correction. The electrons' responses are plain r²SCAN's. The spectrum is of independent electrons on a finer mesh, with the empty bands raised by HSE06's shift. Tauc's line is fitted where α is 30,000 to 200,000 per cm, and no gap is given where it ends well below the cells' lowest transitions. The index is at 633 nm, from ε∞ in a finite field, with that spectrum's dispersion.", "check_against_measurements": {"summary": "Against measurements on dense films and bulk glasses of oxides and oxynitrides, this method's mean error, and its root-mean-square error in a change, were: density 1% low and 5% (45 cases); Young's modulus 18% low and 21% (29 cases); index 1% high and 3% (34 cases); dielectric constant κ 3% low and 37% (76 cases); Tauc gap 13% low and 23% (31 cases, and 1 with no value). Over amorphous materials of all sorts, they were 1% high and 2% for 50 bond lengths, and 1% high and 13% for 53 coordination numbers. No formation energy or thermal conductivity was compared.", "properties": {"density": {"bar": "met", "least_change_taken_as_resolved": "12%"}, "Young's modulus": {"bar": "missed, with an error in a change of 21% (23% among films), against a bar of 11% and 64% for predicting no change", "least_change_taken_as_resolved": "26%"}, "refractive index": {"bar": "missed, with an error in a change of 4.1% among films, against a bar of 3.5% and 19% for predicting no change", "least_change_taken_as_resolved": "7%"}, "dielectric constant κ": {"bar": "missed, with an error in a change of 37% (45% among films), against a bar of 15% and 90% for predicting no change", "least_change_taken_as_resolved": "57%"}, "Tauc gap": {"bar": "missed, with an error in a change of 23%, against a bar of 9% and 39% for predicting no change", "least_change_taken_as_resolved": "26%"}, "mean bond length": {"bar": "missed, with an error in a change of 2.7% among films, against a bar of 2% and 22% for predicting no change", "least_change_taken_as_resolved": "4%"}, "mean coordination number": {"bar": "missed, with an error in a change of 13% (15% among films), against a bar of 10% and 69% for predicting no change", "least_change_taken_as_resolved": "17%"}}}, "caution": "Some of these results are doubtful; see the notes after them.", "atoms_in_the_cell": {"B": 19, "N": 21, "O": 37, "Si": 20}, "density_g_per_cm3": 2.213, "youngs_modulus_gpa": 71.992, "mean_coordination": 3.41, "mean_bond_length_angstrom": 1.56, "formation_energy_ev_per_atom": -2.042, "static_dielectric_constant": 4.689, "refractive_index": 1.63, "tauc_gap_ev": 5.779, "bulk_modulus_gpa": 44.366, "shear_modulus_gpa": 29.276, "electronic_dielectric_constant": 2.608, "hse06_gap_between_levels_at_gamma_ev": 5.354, "failures": [], "structure_from_the_learned_potential": {"cubic_cell_side_angstrom": 10.772, "positions_angstrom": {"B": [[4.595, 3.359, 1.29], [9.121, 4.033, 0.636], [5.948, 8.982, 10.731], [6.654, 0.871, 3.773], [6.212, 9.226, 3.873], [8.71, 7.586, 5.326], [6.798, 10.083, 8.704], [0.291, 3.621, 4.025], [4.21, 2.904, 6.043], [5.272, 10.208, 1.961], [9.425, 3.59, 7.706], [7.292, 2.45, 4.709], [2.528, 1.403, 10.006], [5.672, 7.772, 2.054], [9.058, 1.701, 10.687], [7.965, 7.688, 3.1], [5.325, 3.649, 7.925], [10.482, 7.225, 9.258], [2.002, 8.32, 8.917]], "N": [[5.701, 9.849, 9.554], [3.593, 3.264, 5.011], [7.995, 4.251, 10.539], [9.253, 6.852, 9.555], [6.769, 6.411, 8.707], [7.007, 0.087, 7.513], [1.388, 2.93, 3.389], [4.492, 10.471, 7.04], [6.385, 1.345, 5.137], [10.246, 2.635, 7.798], [6.145, 10.464, 3.108], [8.5, 4.583, 7.607], [9.137, 6.182, 5.409], [4.983, 2.479, 7.121], [0.904, 7.6, 8.94], [6.286, 3.623, 8.956], [5.28, 8.931, 1.245], [6.584, 8.011, 3.159], [7.672, 1.881, 3.401], [3.075, 9.028, 8.891], [9.31, 2.626, 1.049]], "O": [[4.98, 7.671, 7.133], [7.036, 8.143, 10.704], [2.148, 9.414, 1.077], [10.051, 1.083, 9.985], [4.124, 4.542, 0.748], [4.805, 4.9, 7.543], [7.634, 3.635, 5.269], [9.967, 5.021, 1.046], [4.004, 2.836, 2.399], [5.858, 9.193, 5.185], [0.884, 9.389, 5.67], [0.754, 1.127, 5.247], [0.465, 4.415, 5.132], [7.735, 1.556, 10.284], [9.775, 3.417, 3.604], [5.686, 2.722, 0.754], [8.495, 6.899, 2.134], [6.625, 5.911, 6.056], [8.289, 8.29, 6.426], [0.707, 0.247, 7.82], [0.005, 6.081, 3.256], [10.288, 0.955, 2.946], [0.157, 7.611, 1.26], [1.67, 2.144, 9.258], [9.449, 10.612, 6.36], [2.163, 1.203, 0.535], [5.122, 6.548, 1.94], [4.295, 0.296, 1.623], [7.989, 9.205, 8.679], [2.629, 6.838, 1.18], [1.086, 6.903, 5.495], [3.08, 5.142, 3.09], [3.671, 0.883, 9.466], [2.112, 0.327, 3.059], [1.743, 8.24, 3.333], [8.765, 8.23, 4.121], [3.307, 8.494, 5.364]], "Si": [[5.707, 6.264, 7.368], [3.705, 5.781, 1.729], [1.772, 8.262, 4.943], [10.75, 5.924, 4.858], [5.713, 0.91, 6.665], [10.022, 6.405, 1.871], [1.663, 8.02, 1.728], [3.003, 3.552, 3.502], [0.262, 1.541, 8.735], [8.272, 9.796, 7.032], [0.965, 1.289, 3.636], [6.827, 2.934, 10.404], [0.309, 10.748, 6.278], [2.694, 0.083, 1.564], [4.593, 8.956, 6.207], [4.133, 10.253, 8.769], [7.814, 7.594, 9.391], [7.511, 4.882, 9.022], [7.994, 5.048, 6.014], [9.218, 2.174, 2.694]]}}, "structure_relaxed_by_dft": {"cubic_cell_side_angstrom": 10.746, "positions_angstrom": {"B": [[4.586, 3.343, 1.301], [9.124, 4.0, 0.63], [5.893, 8.969, 10.707], [6.62, 0.874, 3.768], [6.214, 9.21, 3.868], [8.693, 7.585, 5.334], [6.771, 10.093, 8.709], [0.294, 3.61, 4.017], [4.183, 2.92, 6.053], [5.246, 10.194, 1.946], [9.366, 3.536, 7.678], [7.278, 2.454, 4.697], [2.48, 1.428, 9.971], [5.665, 7.746, 2.035], [9.035, 1.654, 10.657], [7.933, 7.655, 3.112], [5.3, 3.653, 7.927], [10.476, 7.188, 9.245], [2.017, 8.241, 8.895]], "N": [[5.666, 9.85, 9.542], [3.569, 3.331, 5.035], [8.003, 4.211, 10.505], [9.24, 6.876, 9.585], [6.766, 6.41, 8.69], [6.989, 0.128, 7.518], [1.395, 2.932, 3.375], [4.47, 10.449, 7.029], [6.354, 1.353, 5.129], [10.129, 2.53, 7.752], [6.101, 10.446, 3.102], [8.49, 4.575, 7.594], [9.134, 6.186, 5.402], [4.958, 2.483, 7.129], [0.944, 7.471, 8.871], [6.263, 3.624, 8.951], [5.248, 8.91, 1.249], [6.56, 7.989, 3.151], [7.656, 1.867, 3.394], [3.087, 8.962, 8.905], [9.304, 2.586, 1.034]], "O": [[4.966, 7.661, 7.109], [6.995, 8.136, 10.686], [2.112, 9.428, 1.046], [10.016, 1.005, 9.959], [4.086, 4.504, 0.727], [4.793, 4.906, 7.54], [7.624, 3.638, 5.256], [9.964, 4.989, 1.048], [4.02, 2.837, 2.433], [5.894, 9.197, 5.195], [0.884, 9.357, 5.616], [0.77, 1.124, 5.242], [0.457, 4.395, 5.135], [7.707, 1.522, 10.26], [9.752, 3.398, 3.59], [5.689, 2.714, 0.772], [8.479, 6.86, 2.153], [6.621, 5.911, 6.047], [8.275, 8.271, 6.451], [0.698, 0.191, 7.799], [0.023, 6.057, 3.244], [10.276, 0.931, 2.949], [0.154, 7.592, 1.243], [1.611, 2.146, 9.21], [9.416, 10.579, 6.312], [2.14, 1.255, 0.539], [5.126, 6.514, 1.893], [4.283, 0.313, 1.568], [7.962, 9.205, 8.678], [2.638, 6.84, 1.138], [1.137, 6.877, 5.457], [3.072, 5.151, 3.067], [3.616, 0.887, 9.432], [2.144, 0.34, 3.059], [1.765, 8.228, 3.293], [8.716, 8.239, 4.133], [3.336, 8.503, 5.301]], "Si": [[5.698, 6.261, 7.356], [3.699, 5.767, 1.694], [1.798, 8.244, 4.901], [10.744, 5.912, 4.849], [5.683, 0.926, 6.658], [10.004, 6.38, 1.862], [1.663, 8.015, 1.689], [3.002, 3.567, 3.511], [0.223, 1.487, 8.699], [8.237, 9.792, 7.025], [0.98, 1.289, 3.631], [6.815, 2.913, 10.379], [0.304, 10.705, 6.248], [2.681, 0.114, 1.542], [4.603, 8.948, 6.185], [4.094, 10.227, 8.755], [7.797, 7.595, 9.389], [7.507, 4.882, 9.01], [7.989, 5.048, 5.998], [9.203, 2.15, 2.683]]}}, "notes_on_the_results": {"known_limit": "Over the 6 cells of amorphous Si₅₂B₄₈ oxynitride with 37% N, 17 of the 116 B atoms have only two neighbours. The learned potential's fast quench often leaves such atoms, so boron's coordination here, and the properties that depend on it, needn't be a real glass's."}, "run_times": ["melt and quench on the learned potential PET-MAD-S 1.6 (with VASP's single points, to correct its pressure), 6 runs (97 to 102 atoms): 5,414 to 8,262 s each on 4 vCPUs (AMD EPYC).", "r²SCAN+rVV10 relaxation in VASP, 6 runs (97 to 102 atoms): 357 to 521 s each on 16 vCPUs (AMD EPYC).", "r²SCAN response to a field in VASP, 4 runs (97 to 102 atoms): 1,184 to 1,527 s each on 16 vCPUs (AMD EPYC).", "r²SCAN+rVV10 force constants in VASP, 4 runs (97 to 102 atoms): 342 to 993 s each on 16 vCPUs (AMD EPYC).", "r²SCAN+rVV10 elastic constants in VASP, 6 runs (97 to 102 atoms): 545 to 1,250 s each on 16 vCPUs (AMD EPYC).", "HSE06 levels in VASP, 4 runs (97 to 102 atoms): 117 to 247 s each on 16 vCPUs (AMD EPYC).", "r²SCAN optical spectrum in VASP, 4 runs (97 to 102 atoms): 336 to 519 s each on 16 vCPUs (AMD EPYC).", "r²SCAN response to a field in VASP (again, by damped steps, as the Born charges had missed their sum rule), 3 runs (99 to 102 atoms): 1,108 to 2,759 s each on 16 vCPUs (AMD EPYC, Intel Xeon)."]}